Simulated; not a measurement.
{"formula": "BaSc2Si3O10", "space_group": "P2_1/m", "property": "point defect", "of": {"defect": "Sm on Sc's site"}, "method": {"name": "HSE06 supercell at one k-point, with the atoms held where r²SCAN left them after a search in PBEsol, and corrected for its size, with the 4f electrons of Sm held in the core, as many as Sm³⁺ has", "program": "VASP 6.6.1, with our DFT code for the band gap and the permittivities, and pydefect 0.10.1 for the correction", "known_error": "This sort of defect wasn't checked systematically, but donors' levels deeper than 0.1 eV were 0.3 eV from measured ones on average, and anion vacancies' 0.5 eV; any level at which the 4f shell of Sm gains or loses an electron is missing, and so is any charge that needs one."}, "notes": ["Charges from +2 to −2 were calculated, in a supercell of 96 atoms whose images lie 9.6 Å apart. There, at one mean-value k-point, away from Γ, VASP relaxed 17 defect structures with PBEsol, and then, with r²SCAN, the best at each charge that the defect held. A relaxation stops, often at its first step in the second functional, once it is predicted to gain under 4 meV more in the first or 8 meV in the second, and that gain is counted. One that runs out of steps may have up to 50 meV left. The size correction (after Kumagai and Oba) uses a static permittivity of 9.6 to 10.5 by axis.", "An electron that might trap itself beside it wasn't sought.", "The remaining notes are on the crystal's structure and ground state.", "The gap in r²SCAN is typically 20 to 30% too narrow, by our tests."], "caution": "Some of these results are doubtful; see the notes after them.", "structure": {"cell": {"a": 5.281, "b": 11.948, "c": 6.602, "beta": 107.19}, "sites": [["Ba", "2e", 0.2396, 0.25, 0.4758], ["Sc", "4f", 0.1518, 0.6018, 0.1777], ["Si", "2e", 0.427, 0.25, 0.0121], ["Si", "4f", 0.3028, 0.5537, 0.7104], ["O", "2e", 0.1238, 0.25, 0.8614], ["O", "2e", 0.6539, 0.25, 0.8928], ["O", "4f", 0.102, 0.5424, 0.8577], ["O", "4f", 0.1482, 0.6116, 0.4865], ["O", "4f", 0.4566, 0.0608, 0.6989], ["O", "4f", 0.4587, 0.1424, 0.1686]], "relaxed_in": "r²SCAN", "starting_structure": "a measured one from the Crystallography Open Database"}, "values": {"stable_charges": null, "transition_levels": null}, "ground_state": {"method": "r²SCAN", "program": "our DFT code", "energy_above_hull_meV_per_atom": 0, "magnetic_order": "none"}, "notes_on_the_results": {"notes": ["VASP then ran HSE06 on two of the defect's structures and on the perfect cell, with the atoms held. Those are the states that were stable in r²SCAN or might become so, and the hybrid hasn't tested any other charge. The valence-band top is the perfect cell's highest level, moved by r²SCAN's step from its k-point to the true top, and the gap of 6.8 eV is HSE06's by our DFT code.", "Its levels in HSE06 aren't settled, since the study in r²SCAN, with self-interaction taken out, traps a hole on it, and the hybrid binds it less than that study does, and by under 0.6 eV if at all, on a structure from that study.", "Counting from the valence-band top, the study from r²SCAN's energies, in the same gap, has (+1/0) at 1.03 eV. That study's energy at a charge of +1 isn't plain r²SCAN's, whose self-interaction tends to spread a carrier. The trapped hole's energy is taken from its orbital, as calculated in the same structure without that carrier. Not all of that study's levels are settled.", "These further numbers aren't settled. By HSE06's own states, at +1 and 0, (+1/0) lies 0.35 eV above the valence-band top."]}, "run_times": {"this_property": ["Our DFT code, r²SCAN single point (32 atoms, 24 k-points): 22 s on 4 vCPUs (AMD EPYC).", "Our DFT code, HSE06 single point with band energies (32 atoms, 12 k-points, bands at 3 k-points): 1.8 min on 16 vCPUs (AMD EPYC).", "Our DFT code, r²SCAN single point with band energies (32 atoms, 48 k-points, bands at 4 k-points): 25 s on 16 vCPUs (AMD EPYC).", "Our DFT code, r²SCAN DFPT Γ-point phonons, permittivity and Born charges with their ground state (32 atoms, 24 k-points, further k-points of its own for the field's response): 81 s on 16 vCPUs (AMD EPYC).", "pydefect, finite-size charge corrections, 22 runs: 2 to 6 s each on 4 vCPUs, summing to 61 s.", "Its runs, timed or not, include those on the perfect crystal, and the semilocal search for the defect's structures."]}}